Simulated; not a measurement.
{"formula": "MgCd5As2Cl6", "space_group": "P-3m1", "property": "effective masses", "method": {"name": "r²SCAN+rVV10 without spin–orbit coupling or phonons, as the bare bands' conductivity masses, averaged over each edge's carriers at 300 K", "program": "The DFT code and BoltzTraP2 26.3.1", "known_error": "We have no test on bands as narrow as its holes', whose masses depend strongly on the functional, and whose real carriers often hop as small polarons, while in our tests the electrons' masses of 12 semiconductors were 8% off HSE06's."}, "notes": ["A carrier's mass is the harmonic mean over directions.", "The distance to the next band is the least at one k-point, among the states within 0.1 eV of the edge.", "Values are capped at 50 mₑ. A heavier mass is only rough, and the interpolation's noise can make it far too light.", "The remaining notes are on the crystal's structure and ground state.", "The gap in r²SCAN+rVV10 is typically 20 to 30% too narrow, by our tests."], "structure": {"cell": {"a": 7.618, "c": 7.194}, "sites": [["Mg", "1a", 0, 0, 0], ["Cd", "2d", "1/3", "2/3", 0.0141], ["Cd", "3f", 0.5, 0, 0.5], ["As", "2d", "1/3", "2/3", 0.6629], ["Cl", "6i", 0.1626, 0.8374, 0.1937]], "relaxed_in": "r²SCAN+rVV10", "starting_structure": "a calculated one, made by putting other elements into a structure from the Materials Project or the Crystallography Open Database and relaxing it with the learned potential PET-OMat"}, "values": {"electron_mass_mₑ": 0.27, "electron_density_of_states_mass_mₑ": 0.26, "effective_density_of_conduction_states_at_300_K_per_cm3": 3.4e+18, "conduction_bottom_at": "Γ", "distance_to_the_next_conduction_band_eV": 1.07, "hole_mass_mₑ": 14, "hole_masses_by_direction_mₑ": {"in the ab plane": 9.9, "along c": "over 50"}, "hole_density_of_states_mass_mₑ": 13, "effective_density_of_valence_states_at_300_K_per_cm3": 1.2e+21, "valence_top_at": "L", "distance_to_the_next_valence_band_eV": 0.06}, "ground_state": {"method": "r²SCAN+rVV10", "program": "dft", "energy_above_hull_meV_per_atom": 27, "magnetic_order": "none"}, "notes_on_the_results": {"notes": ["Holes, whose edge lies at L: 9.91 mₑ in the ab plane and 75 along c, with a harmonic mean of 13.9. Their density-of-states mass, with all bands and valleys, is 13.3 mₑ. At the edge's own wavevector, the next band lies 0.27 eV lower. Among the states within 0.1 eV of the edge, that vertical distance falls to about 0.06 eV."]}, "run_times": {"this_property": ["r²SCAN+rVV10 single point with band energies, 6 runs (14 atoms, 36 k-points): from 7 s (bands at 59 k-points) to 29 s (bands at 320 k-points) on 16 vCPUs (Intel Xeon), summing to 1.7 min.", "BoltzTraP2, band interpolation and Boltzmann transport (14 atoms, 5 bands, 216 irreducible k-points): 7 s on 4 vCPUs (Intel Xeon).", "Together these used 28 vCPU-minutes."]}}